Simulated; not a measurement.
{"formula": "SmCdGa", "space_group": "P-62m", "property": "Seebeck coefficient against doping and temperature", "of": {"carriers": "holes"}, "method": {"name": "Boltzmann equation at a constant relaxation time, on r²SCAN's bands with spin–orbit coupling", "program": "VASP 6.6.1 and BoltzTraP2 26.3.1", "known_error": "In our tests on six undoped semimetals at 300 K, it had the wrong sign in four, and missed the measured coefficients by 9 to 177 μV/K. In later tests with our DFT code on ScAs and WSi₂, whose bands overlap by over 1 eV, it had the right signs, and missed their small coefficients by up to 7 μV/K. Our only test on a doped crystal whose bands overlap by over 0.1 eV in r²SCAN was Cu₃SbSe₄, which is really a semiconductor, and there it missed measured coefficients by up to 340 μV/K."}, "notes": ["The bands are VASP's, with its own PAW files, since our DFT code can't give spin–orbit coupling with the PAW files that we made to hold 4f in the core. So their gap without the coupling can differ from the ground state's.", "BoltzTraP2 interpolated the bands from 613 k-points that symmetry leaves distinct, and misses further points near the edges by about 1 meV.", "Each mass is that of one parabolic band with as many holes and the same conductivity or Seebeck coefficient. Those are of the holes alone, and count the undoped crystal's own among them.", "The values without an axis are for grains of all orientations side by side.", "While one sign of carrier conducts, the coefficient depends on how the relaxation time changes with energy, and not on its length. The second set of values has scattering in proportion to the density of states, which in doped crystals missed measurements by more, nearly always falling short, and sometimes had the wrong sign. Among undoped semimetals it had the measured sign in CoSi, NbP, NbAs, TaAs and ScAs, but on r²SCAN's bands not in Fe₂VAl.", "Doping only moves the Fermi level in the static crystal's bands, which is crude at 10²¹ per cm³. Phonon drag and polarons are left out, and whether the crystal can be so doped or so heated isn't calculated.", "The remaining notes are on the crystal's structure and ground state.", "Sm is calculated as trivalent, with its 4f electrons held in the core, so their moment and levels are left out. Its PAW file is pslibrary's, regenerated with an added f projector that was set by agreement with VASP."], "caution": "Some of these results are doubtful; see the notes after them.", "values": {"net_doping_per_cm3": [1e+18, 1e+19, 1e+20, 1e+21], "seebeck_coefficient_microvolt_per_K": {"300 K": [-17, -18, -19, 30], "600 K": [-26, -26, -24, 40], "900 K": [-23, -23, -19, 39]}, "seebeck_coefficient_with_scattering_by_density_of_states_microvolt_per_K": {"300 K": [0, 0, -1, -13], "600 K": [-2, -2, -4, -19], "900 K": [-3, -3, -5, -19]}, "seebeck_coefficient_by_axis_microvolt_per_K": {"a": {"300 K": [-4, -4, -5, 25], "600 K": [-17, -17, -12, 42], "900 K": [-27, -26, -19, 47]}, "c": {"300 K": [-24, -24, -27, 33], "600 K": [-31, -31, -30, 40], "900 K": [-21, -21, -18, 33]}}, "conductivity_over_relaxation_time_1e18_per_ohm_m_s": {"300 K": [46, 46, 44, 44], "600 K": [46, 46, 45, 46], "900 K": [49, 49, 48, 50]}, "conductivity_over_relaxation_time_by_axis_1e18_per_ohm_m_s": {"a": {"300 K": [23, 23, 23, 25], "600 K": [24, 24, 23, 27], "900 K": [27, 27, 26, 29]}, "c": {"300 K": [93, 93, 87, 80], "600 K": [91, 91, 87, 84], "900 K": [94, 94, 93, 93]}}, "undoped_seebeck_coefficient_microvolt_per_K": {"300 K": -17, "600 K": -26, "900 K": -23}, "undoped_seebeck_coefficient_with_scattering_by_density_of_states_microvolt_per_K": {"300 K": 0, "600 K": -2, "900 K": -3}, "undoped_seebeck_coefficient_by_axis_microvolt_per_K": {"a": {"300 K": -4, "600 K": -17, "900 K": -27}, "c": {"300 K": -24, "600 K": -31, "900 K": -22}}, "undoped_conductivity_over_relaxation_time_1e18_per_ohm_m_s": {"300 K": 46, "600 K": 46, "900 K": 49}, "undoped_conductivity_over_relaxation_time_by_axis_1e18_per_ohm_m_s": {"a": {"300 K": 23, "600 K": 24, "900 K": 27}, "c": {"300 K": 93, "600 K": 91, "900 K": 94}}, "undoped_carriers_of_each_sign_per_cm3": {"300 K": 2.8e+20, "600 K": 3.3e+20, "900 K": 4.4e+20}, "fermi_level_below_the_valence_band_top_eV": {"300 K": [0.38, 0.38, 0.4, 0.58], "600 K": [0.39, 0.39, 0.41, 0.57], "900 K": [0.4, 0.4, 0.41, 0.55]}, "conductivity_mass_in_electron_masses": {"300 K": [0.4, 0.4, 0.42, 0.65], "600 K": [0.45, 0.45, 0.47, 0.67], "900 K": [0.53, 0.53, 0.55, 0.72]}, "seebeck_mass_in_electron_masses": {"300 K": [0.42, 0.42, 0.43, 1.1], "600 K": [0.51, 0.52, 0.55, 1.1], "900 K": [0.67, 0.68, 0.71, 1.1]}, "highest_power_factor_over_relaxation_time_1e10_W_per_m_K2_s": {"300 K": 3.9, "600 K": 7.5, "900 K": 7.6}, "doping_at_that_power_factor_per_cm3": {"300 K": 1e+21, "600 K": 1e+21, "900 K": 1e+21}, "seebeck_coefficient_at_that_power_factor_microvolt_per_K": {"300 K": 30, "600 K": 40, "900 K": 39}, "overlap_of_these_bands_eV": 0.52}, "structure": {"cell": {"a": 7.317, "c": 4.44}, "sites": [["Sm", "3f", 0.4217, 0, 0], ["Cd", "3g", 0.7521, 0, 0.5], ["Ga", "1a", 0, 0, 0], ["Ga", "2d", "1/3", "2/3", 0.5]], "relaxed_in": "r²SCAN", "starting_structure": "a calculated one from the Materials Project"}, "ground_state": {"method": "r²SCAN", "program": "our DFT code", "energy_above_hull_meV_per_atom": 0, "magnetic_order_without_4f_moments": "none"}, "notes_on_the_results": {"notes": ["The undoped crystal's own electrons and holes change the coefficient by 10 μV/K or more up to 10²⁰ per cm³ at 300 K, up to 10²¹ at 600 K and up to 10²¹ at 900 K, and the second set's often at heavier doping and lower temperature too. Those values, of which some even have their sign reversed, hang on the overlap, and on giving electrons and holes the same relaxation time. r²SCAN can close a real gap. In our DFT code and without spin–orbit coupling, HSE06 gives these bands no gap.", "The bands have an overlap of 0.52 eV, against an overlap of 0.53 eV without spin–orbit coupling. A narrow gap or an overlap can change much with the method, and these results with it. The 4f electrons of Sm are held in the core. That leaves out their moments, which would scatter the carriers, and their levels, which may lie in the gap and trap them.", "Within 0.3 eV of their top, the valence bands have maxima at Γ (one valley, shared by 2 bands).", "If the real crystal has a gap, even HSE06 may leave it too narrow or closed, since the structure was relaxed without one, which can move the bonds that set it.", "The undoped values hang on the overlap, and the coefficient above all on the assumption that electrons and holes have the same relaxation time.", "The highest power factor is sought among the dopings of 10¹⁷ to 10²¹ per cm³ that give the coefficient the carriers' own sign, and leave the Fermi level within 0.5 eV of the overlap. At 300, 600 and 900 K it is still rising at one of those limits. At 300, 600 and 900 K its coefficient is under 100 μV/K in size, so the carriers' own conduction of heat would leave a poor thermoelectric.", "The remaining notes are on the crystal's structure and ground state.", "Only estimates put some other structures of this formula higher, so one may still be lower. They rest partly on a stored DFT result in VASP's r²SCAN, shifted by a fit to the scale of our DFT code's r²SCAN, and partly on a structure that a learned potential relaxed, and DFT didn't."]}, "run_times": {"this_property": ["VASP, r²SCAN single point, 2 runs (9 atoms): 86 s (36 k-points, light settings) and 5.8 min (324 k-points) on 4 vCPUs (Intel Xeon).", "VASP, r²SCAN single point with band energies (9 atoms, 243 k-points, bands at 297 k-points): 6.4 min on 16 vCPUs (Intel Xeon).", "VASP, r²SCAN+SOC single point with band energies, 4 runs (9 atoms, 360 k-points): from 24 min (bands at 25 k-points) to 1.8 h (bands at 244 k-points) on 16 vCPUs, summing to 5.1 h.", "BoltzTraP2, band interpolation and Boltzmann transport (9 atoms, 22 bands, 613 irreducible k-points): 41 s on 4 vCPUs (AMD EPYC).", "BoltzTraP2, band interpolation and search for valleys (9 atoms, 22 bands, 613 irreducible k-points): 25 s on 4 vCPUs (AMD EPYC).", "Together these used 83 vCPU-hours."]}}